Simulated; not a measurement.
{"formula": "La3FeAg", "space_group": "C2/m", "property": "magnetic moments under pressure", "method": {"name": "r²SCAN, from cells of slightly less and more volume with the shape and atoms relaxed, at 0 K", "program": "dft", "known_error": "In our tests of r²SCAN on three strongly magnetic metals, the net moment's fall with pressure was within 12% of the measured one in two of them, but three times too small in YFe₂, and in 29 crystals whose d ln m/d ln V was 1 or more, another meta-GGA found no magnetic order in half, and typically differed by a factor of two in the rest."}, "notes": ["The remaining notes are on the crystal's structure and ground state.", "r²SCAN puts the magnetic metals Cr, Fe and Co too low in energy beside many of their compounds, so one that has been made can seem unstable, most of all where that element is among its competing phases.", "r²SCAN can give a metal moments that are too large, or that the real one lacks, and can choose the wrong order."], "values": {"log_moment_slope_with_log_volume": 1.04, "hydrostatic_bulk_modulus_GPa": 33.3}, "structure": {"cell": {"a": 16.741, "b": 4.055, "c": 8.723, "beta": 95.82}, "sites": [["La", "4i", 0.0596, 0, 0.3063], ["La", "4i", 0.2374, 0, 0.6909], ["La", "4i", 0.3982, 0, 0.0532], ["Fe", "4i", 0.2229, 0, 0.0469], ["Ag", "4i", 0.4137, 0, 0.4239]], "relaxed_in": "r²SCAN", "starting_structure": "a calculated one from the Alexandria database"}, "ground_state": {"method": "r²SCAN", "program": "dft", "energy_above_hull_meV_per_atom": 93, "magnetic_order": "ferromagnetic"}, "notes_on_the_results": {"notes": ["With 2% less and more volume (steps of 0.02 in ln V), and the shape and atoms relaxed, in the same magnetic order, the pressure changes by +0.69 and −0.65 GPa, which is a bulk modulus of 33.3 GPa. Each 1% of volume changes a by 0.34%, b by 0.38% and c by 0.30%, and the angles too.", "The integral of the spin density's size, which is 0.85 μB per atom, changes by −2.13% when squeezed and by +2.04% when stretched, so d ln m/d ln V is 1.04. The net moment changes by −0.031 and +0.033 μB per formula unit."]}, "run_times": {"this_property": ["r²SCAN relaxation in a fixed cell, 7 runs (10 atoms, 360 k-points, spin-polarised): from 78 s (4 steps) to 9.4 min (5 steps) on 16 vCPUs, summing to 33 min."]}}